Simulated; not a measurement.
{"formula": "Ca3Cu3Si", "space_group": "C2/m", "property": "optical response and colour of a metal", "method": {"name": "r²SCAN", "program": "dft", "known_error": "In our tests on 21 metals, its reflectance near 633 nm missed the measured one by 4 percentage points in the median, but by 19 to 28 in copper, TiN and AuAl₂, and in an earlier test by 38 in VN."}, "notes": ["The spectrum is that of independent particles, without local fields or spin–orbit coupling. The free electrons' damping isn't calculated, but taken as 0.1 eV. The transitions between bands are smeared by 0.1 eV, and their lifetimes, which would smooth peaks and dips, are left out.", "A reflectance is a flat surface's at normal incidence, and the colour is that of its mirror reflection in daylight. They and ε are means over polarisations. The film is free-standing and has that mean ε, and the sunlight is AM1.5G. The sphere is far smaller than the wavelength, and a value for a range is a mean over photon energy.", "r²SCAN puts the filled d bands of Cu too high, so any transitions from them begin too low, in a true metal by some tenths of an eV.", "The lowest plasmon is taken as the first energy at which ε₁ rises through zero with an ε₂ under 2, or under 5 if that zero is sharp. The strongest peak of energy loss can lie far higher. Over 8 eV ε₁ often grazes zero, so the plasmon can be many eV wide, and another zero could have counted. Its energy hasn't been tested against measurement."], "structure": {"cell": {"a": 10.806, "b": 4.128, "c": 14.471, "beta": 109.1}, "sites": [["Ca", "4i", 0.022, 0, 0.3861], ["Ca", "4i", 0.1071, 0, 0.9217], ["Ca", "4i", 0.2468, 0, 0.2311], ["Cu", "4i", 0.3079, 0, 0.4639], ["Cu", "4i", 0.4096, 0, 0.9227], ["Cu", "4i", 0.4486, 0, 0.765], ["Si", "4i", 0.2618, 0, 0.6158]], "relaxed_in": "r²SCAN", "starting_structure": "a calculated one from the Alexandria database"}, "values": {"unscreened_plasma_energy_of_free_electrons_eV": 3.27, "least_unscreened_plasma_energy_over_polarisations_eV": 2.09, "polarisation_of_plasmon_and_onset": "in the direction in which the crystal conducts best", "lowest_plasmon_eV": 11.77, "interband_onset_eV": null, "reflectance_percent": {"450 nm": 49, "550 nm": 57, "633 nm": 62, "650 nm": 63}, "permittivity_at_633_nm": {"ε1": -7.7, "ε2": 10}, "interband_ε2": {"0.5 eV": 58, "0.75 eV": 40, "1 eV": 34, "1.25 eV": 22, "1.5 eV": 19, "2 eV": 9.8, "3 eV": 6.2, "5 eV": 4.4}, "plasmonic_quality_−ε1/ε2_at_633_nm": 0.74, "colour_CIELAB": {"L*": 80, "a*": 1, "b*": 8, "C*": 8}, "sunlight_absorbed_by_an_opaque_piece_percent": 38, "daylight_through_a_10_nm_film_percent": 41, "width_of_hyperbolic_range_eV": 0.0, "absorption_of_a_small_sphere_in_water_um2_per_um3": {"400 to 700 nm": 32, "700 to 1350 nm": 6.0}, "mean_interband_ε2_from_800_to_2500_nm": 32}, "ground_state": {"method": "r²SCAN", "program": "dft", "energy_above_hull_meV_per_atom": 62, "magnetic_order": "none"}, "notes_on_the_results": {"notes": ["The free electrons' plasma energy is 3.27 eV (3.9 along b, 3.6 nearly perpendicular to the ab plane and 2.1 at 9° from a). The plasmon is given for light polarised in the direction in which the crystal conducts best. With the transitions between bands, the lowest plasmon lies at 11.77 eV, where that polarisation's ε₁ rises through zero and ε₂, with the free electrons' part, is 0.52.", "For light polarised in the direction in which the crystal conducts best, the ε₂ of the transitions between bands is already over 1 at 0.3 eV, the lowest energy that is looked at, so no onset is given. A clear window, in which it stays under 1 just above the plasmon, is looked for only where the plasmon lies under 5 eV.", "At 633 nm, by axis, ε is −13 + 9.0i nearly perpendicular to the ab plane, −5.6 + 9.4i along b and −4.3 + 13i at 8° from a. Depending on the polarisation, the reflectance runs from 54 to 75%, a contrast of 21 points.", "The absorption of a small sphere of it in water has no strong, clear peak between 0.5 and 5 eV, but rises to 94 μm² per μm³ by 5 eV. The sphere's plasmon needs ε₁ near −3.5 and a small ε₂.", "From 0.33 eV to 0.96 eV, ε₁ is negative for one polarisation and positive for another, and that is the widest of several such stretches. But to count as hyperbolic it has to be larger in size than ε₂ in both, and no such range is 0.05 eV wide. Within that stretch it comes nearest at 0.72 eV, where ε is −24 + 34i along b and 8.3 + 38i at 5° from a."]}, "run_times": {"this_property": ["r²SCAN single point with independent-particle optics (14 atoms, 225 k-points, 210 bands, k·p interpolation between the k-points): 99 s on 16 vCPUs (AMD EPYC)."]}}